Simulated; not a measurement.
{"property": "charge levels of a point defect", "host": "wurtzite GaN", "formula": "GaN", "space_group": "P6_3mc", "defect": "As on a site of N", "symbol": "As_N", "method": "The defects' values and the gaps are calculated by DFT, and not measured. The main ones are the hybrid HSE06's, with r²SCAN's beside them where those were obtained. The program is the DFT code, a plane-wave PAW code, at 420 eV, with one mean-value k-point in each supercell. In every functional the cell is held at r²SCAN's lattice, and the host's sites and the distances between them are r²SCAN's. At each charge r²SCAN relaxed many starts in the small cell (sites, bonds made or broken, spins and random moves), and the best of those in the main cell. HSE06 then relaxed the best few at the charges that might be stable, with further starts where a carrier might settle on one atom. Charged cells have Kumagai and Oba's correction (Phys. Rev. B 89, 195205), by our own code, with the static permittivity. Band edges are the perfect crystal's in the same functional, a hybrid's from a coarse mesh plus r²SCAN's change to a fine one, and they aren't shifted to the measured gap. As a check of the size, r²SCAN's lowest structures were relaxed again in the large cell. There is no spin–orbit coupling, dispersion term or vibrational energy. Each run's spin is collinear and fixed. Open shells with no net spin were tried only on dangling bonds in a covalent crystal, or where some moments had turned over by themselves. Holes on separate anions were mostly tried only with parallel spins, so their net spin is undecided.", "known_error": "Against 60 measured levels of pairs, most of them in Si and none a deep one in an oxide, this method's HSE06 missed by 0.09 eV on average and by at most 0.42, so close levels or spins may be in the wrong order, and 14 of the 60 came out metastable or at or beyond a band's edge. Against 18 measured binding energies HSE06 missed by 0.21 eV on average and by at most 0.74, nearly always binding too strongly. Other functionals' values weren't checked against measurements. Levels in wide-gap oxides and nitrides are probably less sure, since they move with the share of exact exchange. The large cell moved about 95% of r²SCAN's levels and bindings by 0.09 eV or less, though it tends to move a layered host's further. Searching 61 defects again, with three times the random moves, found a lower state in HSE06 for 5 of them, by 0.2 to 0.5 eV, and at 7 of 183 stable charges.", "definitions": "Each charge has the lowest sites, shape and spin that were found for it, so a level may join states on unlike sites. Levels are thermodynamic. Stable charges, structures and unlabelled values are HSE06's. A level at or just beyond an edge is of a localised state, and may lie inside the real gap, above all where HSE06's is too narrow. Another functional's values are for the same charges, from its own valence band, and may lie outside its own gap. They're left out where no such state was obtained in it, or its lowest isn't counted. A state isn't counted if a carrier has over 30% of its weight spread on the far half of the atoms, so shallow, hydrogen-like levels are missing, and such a donor or acceptor shows as charged across the gap. Nor is one in which the host breaks down at an extreme charge, by joining its anions with more holes than the parts bring or by further atoms leaving their sites, though most that have a milder charge's shape do count, as do most pairs with v_O at +2. Such states weren't searched in full. A state's energy is its cell's less the perfect cell's, with its electrons exchanged at the valence band's top and no reservoir for its atoms. Its nearest atoms are in Å from its middle. An atom's moment is the spin in its share of the cell, which can be a neighbour's dangling bond's. A small v is a vacancy.", "notes_with_values_in_HSE06_unless_they_name_another_method": [], "band_gap_eV": {"HSE06": 3.2, "r2SCAN": 2.35}, "stable_charges_in_HSE06": [1, 0], "charge_transition_levels": [{"transition": "(+1/0)", "above_valence_band_eV": {"HSE06": 0.4, "r2SCAN": 0.06, "r2SCAN_in_the_large_cell": 0.05}, "below_conduction_band_in_HSE06_eV": 2.79}], "states": [{"method": "HSE06", "charge": 4, "stable_for_fermi_levels_eV": null, "net_spin_μB": 0, "structure": "One As lies between the sites, with 2 N at 1.92 to 2.00 Å and 4 Ga at 2.24 to 2.71 Å. A 4-fold site of N is empty, 1.15 Å from the As. Of the host's other atoms, these have drawn together: N–Ga from 3.23 to 2.16 Å, Ga–Ga from 3.18 to 2.65 Å and Ga–Ga from 3.18 to 2.66 Å. Of the host's other atoms, these have drawn apart: Ga–N from 1.95 to 2.81 Å.", "energy_eV": {"HSE06": -4469.845}, "of_which_Kumagai_Oba_correction_eV": 2.851}, {"method": "HSE06", "charge": 3, "stable_for_fermi_levels_eV": null, "net_spin_μB": 3, "structure": "One As lies on a 4-fold site of N, with 4 Ga at 2.42 to 2.44 Å. Its largest moments, in μB, are 1.21 on As.", "energy_eV": {"HSE06": -4469.983}, "of_which_Kumagai_Oba_correction_eV": 1.738}, {"method": "HSE06", "charge": 2, "stable_for_fermi_levels_eV": null, "net_spin_μB": 2, "structure": "One As lies on a 4-fold site of N, with 4 Ga at 2.30 to 2.41 Å. Its largest moments, in μB, are 0.80 on As.", "energy_eV": {"HSE06": -4470.478}, "of_which_Kumagai_Oba_correction_eV": 0.856}, {"method": "HSE06", "charge": 1, "stable_for_fermi_levels_eV": [0.0, 0.4], "net_spin_μB": 1, "structure": "One As lies on a 4-fold site of N, with 4 Ga at 2.28 to 2.36 Å. Its largest moments, in μB, are 0.39 on As.", "energy_eV": {"HSE06": -4470.559}, "of_which_Kumagai_Oba_correction_eV": 0.269, "nearest_atoms": ["As 0.00 0.00 0.00", "Ga 0.04 -2.13 0.82", "Ga 0.01 0.01 -2.29", "Ga -1.83 1.14 0.83", "Ga 1.89 1.13 0.85"]}, {"method": "HSE06", "charge": 0, "stable_for_fermi_levels_eV": [0.4, 3.2], "net_spin_μB": 0, "structure": "One As lies on a 4-fold site of N, with 4 Ga at 2.26 to 2.27 Å.", "energy_eV": {"HSE06": -4470.155}, "of_which_Kumagai_Oba_correction_eV": 0, "nearest_atoms": ["As 0.00 0.00 0.00", "Ga 1.84 1.06 0.77", "Ga -1.84 1.06 0.77", "Ga 0.00 -2.12 0.77", "Ga 0.00 0.00 -2.27"]}], "search": {"charges_tried": [-2, -1, 0, 1, 2, 3, 4, 5, 6], "r2SCAN_relaxations_in_the_small_cell": 458, "r2SCAN_relaxations_in_the_main_cell": 38, "HSE06_relaxations": 15}, "host_crystal": {"lattice": "relaxed in r²SCAN", "primitive_cell_Å": ["3.1830 0.0000 0.0000", "-1.5915 2.7566 0.0000", "0.0000 0.0000 5.1833"], "atoms_Å": ["Ga 0.0000 1.8377 0.0001", "Ga 1.5915 0.9189 2.5917", "N 0.0000 1.8377 1.9530", "N 1.5915 0.9189 4.5447"], "static_permittivity_in_r2SCAN_xx_yy_zz": [9.6, 9.6, 10.6], "supercells": {"small": {"atoms": 72, "nearest_image_Å": 9.9}, "main": {"atoms": 156, "nearest_image_Å": 12.6, "matrix": [[3, -1, 1], [-2, -3, 2], [1, -2, -2]], "k_point": [0.23, 0.27, 0.25]}, "large": {"atoms": 312, "nearest_image_Å": 16.4}}}, "run_times": ["search of many r²SCAN relaxations, four at a time, in the small cell, 9 runs (72 atoms): 318 to 1,811 s each on 16 vCPUs (AMD EPYC).", "r²SCAN relaxation, in the main cell, 39 runs: 49 to 353 s each on 8 vCPUs (AMD EPYC).", "HSE06 band edges, in the primitive cell (4 atoms): 11 s on 32 vCPUs (AMD EPYC).", "r²SCAN band edges, in the primitive cell, 2 runs (4 atoms): 6 to 9 s each on 32 vCPUs (AMD EPYC).", "HSE06 relaxation, in the main cell, 16 runs: 6 to 24 s each on one H100.", "r²SCAN relaxation, in the large cell: 58 s on 32 vCPUs (AMD EPYC).", "r²SCAN relaxation, in the large cell, 5 runs: 6 to 13 s each on one H100."]}